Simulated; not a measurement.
{"material": "In₀.₈₁₂₅Al₀.₁₈₇₅P/Cd₀.₄₃₇₅Mg₀.₅₆₂₅Se on ZnSe₀.₃₇₅Te₀.₆₂₅(110)", "family": "junctions between semiconductors of different families", "design": {"substrate": "ZnSe0.375Te0.625", "face": "110", "first": "In0.8125Al0.1875P", "second": "Cd0.4375Mg0.5625Se"}, "junction": "In₀.₈₁₂₅Al₀.₁₈₇₅P/Cd₀.₄₃₇₅Mg₀.₅₆₂₅Se on ZnSe₀.₃₇₅Te₀.₆₂₅(110)", "substrate": "ZnSe0.375Te0.625", "face": "110", "method": "VASP. Each layer is strained to the substrate's lattice and relaxed in r²SCAN+rVV10. Its band edges are HSE06's, plus the shift that spin–orbit coupling gives the valence edge in r²SCAN. A superlattice of the two, relaxed in r²SCAN, lines them up. An alloy's conduction edge is the centre of its lowest unfolded valley. Its valence edge comes from the centre of its cell's three top levels, split again by the standard three-band formula, with its parents' calculated splitting under this strain and the cell's own strength of spin–orbit coupling.", "check_against_measurements": {"summary": "Against 14 measured junctions between families, the barrier for holes missed by 0.38 eV on average and by up to 0.75. Ten have germanium or its tin alloy as one side, six of them from one laboratory, and all ten steps came out too large in size. Only two join a III–V to a II–VI, and both came out about 0.2 eV too small. The other two, with silicon and copper chloride, came out 0.6 eV too small, and silicon-rich layers were left out of these rules after that was seen. Ten were measured on (001), where the offset depends on the interface's make-up, and all were calculated on (110). Barriers for electrons missed by 0.34 on average, their changes were no better than predicting none, and the gaps weren't scored.", "properties": {"barrier for holes": {"bar": "missed, with values 0.38 eV off on average against a bar of 0.34, though its error in a change is 0.17 where predicting no change has 0.49", "least_change_taken_as_resolved": "0.65 eV"}}, "failed": {"barrier for electrons": "an error in a change of 0.34 eV, against a bar of 0.17 and 0.33 for predicting no change"}}, "limits": "The atoms are at rest and the interfaces abrupt. Each layer is taken as coherent and uniform, whether or not it could be grown so. This method's gaps are mostly too small, by up to about 0.3 eV in cubic III–V compounds, 0.5 in cubic II–VI ones and 0.9 in ZnO, so it can close a narrow gap that is really open. Real interfaces between families mix and dope each other, which is left out. Against the centre of the top levels in cells of 256 atoms, in r²SCAN without spin–orbit coupling, an alloy's valence edge was mostly within 0.04 eV, but up to 0.12 too low in alloys of very unlike anions, whose highest, partly localised level lay up to 0.18 above it. The small cell also mixes the valleys, so the conduction edge can lie 0.3 eV above the cell's lowest level, and is then uncertain by about 0.1.", "definition": "A barrier is the step in energy that a carrier meets in passing from the first layer into the second, as the mean of the superlattice's two interfaces. For electrons it is the second layer's conduction edge less the first's, and for holes the first layer's valence edge less the second's.", "barriers_eV": {"HSE06": {"electrons": 0.126, "holes": 0.929}, "HSE06 with spin–orbit coupling": {"electrons": 0.126, "holes": 0.84}}, "alignment_as_calculated": "of type I, with both carriers in the first layer, though its smaller barrier is near enough to zero for the method's error to change the type", "first_layer": {"material": "In0.8125Al0.1875P", "cell": "one special quasirandom structure of 32 atoms", "unstrained_a_by_Vegards_law_A": 5.806, "mean_strain_in_plane_percent": 2.0, "strain_along_growth_axis_percent": -1.39, "mean_tensile_stress_in_plane_GPa": 3.0, "mean_bond_lengths_A": {"Al–P": 2.412, "In–P": 2.567}, "band_gap_eV": {"HSE06": 1.506, "HSE06 with spin–orbit coupling": 1.502}, "HSE06_valleys_above_conduction_edge_eV": {"Γ": [0.0], "L": [0.54, 0.54, 0.81, 0.81], "X": [0.76, 0.73, 0.67], "Δ": [0.81, 0.8, 0.78]}, "splitting_of_top_two_valence_bands_from_its_parents_under_this_strain_eV": 0.19, "small_cells_own_highest_level_above_the_valence_edge_eV": 0.011, "structure_before_relaxing": {"cell_A": [[8.375, 0.0, 0.0], [0.0, 11.844, 0.0], [0.0, 0.0, 8.114]], "symbols": ["In", "P", "In", "P", "In", "P", "In", "P", "In", "P", "In", "P", "In", "P", "In", "P", "In", "P", "In", "P", "Al", "P", "Al", "P", "In", "P", "In", "P", "Al", "P", "In", "P"], "positions_A": [[0.0, 0.0, 1.014], [0.0, 1.48, 3.043], [2.094, 2.961, 3.043], [2.094, 4.442, 1.014], [0.0, 0.0, 5.071], [0.0, 1.48, 7.1], [2.094, 2.961, 7.1], [2.094, 4.442, 5.071], [0.0, 5.922, 1.014], [0.0, 7.402, 3.043], [2.094, 8.883, 3.043], [2.094, 10.364, 1.014], [0.0, 5.922, 5.071], [0.0, 7.402, 7.1], [2.094, 8.883, 7.1], [2.094, 10.364, 5.071], [4.187, 0.0, 1.014], [4.187, 1.48, 3.043], [6.281, 2.961, 3.043], [6.281, 4.442, 1.014], [4.187, 0.0, 5.071], [4.187, 1.48, 7.1], [6.281, 2.961, 7.1], [6.281, 4.442, 5.071], [4.187, 5.922, 1.014], [4.187, 7.402, 3.043], [6.281, 8.883, 3.043], [6.281, 10.364, 1.014], [4.187, 5.922, 5.071], [4.187, 7.402, 7.1], [6.281, 8.883, 7.1], [6.281, 10.364, 5.071]]}, "structure_after_relaxing": {"cell_A": [[8.375, 0.0, 0.0], [0.0, 11.844, 0.0], [0.0, 0.0, 8.096]], "symbols": ["In", "P", "In", "P", "In", "P", "In", "P", "In", "P", "In", "P", "In", "P", "In", "P", "In", "P", "In", "P", "Al", "P", "Al", "P", "In", "P", "In", "P", "Al", "P", "In", "P"], "positions_A": [[-0.018, 0.017, 0.987], [0.003, 1.522, 3.045], [2.133, 2.944, 3.076], [2.098, 4.428, 1.014], [-0.016, 0.013, 5.08], [-0.106, 1.615, 7.068], [2.128, 2.943, 7.047], [2.2, 4.546, 5.062], [-0.023, 5.878, 0.996], [-0.007, 7.416, 3.047], [2.133, 8.871, 3.076], [2.101, 10.38, 1.003], [-0.018, 5.878, 5.075], [-0.001, 7.441, 7.073], [2.131, 8.871, 7.048], [2.203, 10.498, 5.075], [4.204, 0.006, 0.99], [4.189, 1.405, 3.134], [6.246, 2.943, 3.072], [6.267, 4.338, 0.914], [4.207, 0.023, 5.079], [4.293, 1.498, 6.984], [6.246, 2.957, 7.048], [6.174, 4.455, 5.159], [4.204, 5.871, 0.997], [4.2, 7.299, 3.137], [6.246, 8.862, 3.075], [6.273, 10.353, 1.012], [4.203, 5.887, 5.078], [4.189, 7.324, 6.984], [6.245, 8.866, 7.046], [6.174, 10.471, 5.061]]}}, "second_layer": {"material": "Cd0.4375Mg0.5625Se", "cell": "one special quasirandom structure of 32 atoms", "unstrained_a_by_Vegards_law_A": 6.013, "mean_strain_in_plane_percent": -1.51, "strain_along_growth_axis_percent": 1.45, "mean_tensile_stress_in_plane_GPa": -1.1, "mean_bond_lengths_A": {"Cd–Se": 2.637, "Mg–Se": 2.556}, "band_gap_eV": {"HSE06": 2.562, "HSE06 with spin–orbit coupling": 2.468}, "HSE06_valleys_above_conduction_edge_eV": {"Γ": [0.0], "X": [1.49, 1.49, 1.38], "L": [1.72, 1.72, 1.52, 1.52], "Δ": [1.64, 1.64, 1.54]}, "splitting_of_top_two_valence_bands_from_its_parents_under_this_strain_eV": 0.083, "small_cells_own_highest_level_above_the_valence_edge_eV": 0.03, "structure_before_relaxing": {"cell_A": [[8.375, 0.0, 0.0], [0.0, 11.844, 0.0], [0.0, 0.0, 8.582]], "symbols": ["Cd", "Se", "Cd", "Se", "Mg", "Se", "Mg", "Se", "Cd", "Se", "Cd", "Se", "Mg", "Se", "Cd", "Se", "Cd", "Se", "Mg", "Se", "Mg", "Se", "Mg", "Se", "Mg", "Se", "Cd", "Se", "Mg", "Se", "Mg", "Se"], "positions_A": [[0.0, 0.0, 1.073], [0.0, 1.48, 3.218], [2.094, 2.961, 3.218], [2.094, 4.442, 1.073], [0.0, 0.0, 5.364], [0.0, 1.48, 7.509], [2.094, 2.961, 7.509], [2.094, 4.442, 5.364], [0.0, 5.922, 1.073], [0.0, 7.402, 3.218], [2.094, 8.883, 3.218], [2.094, 10.364, 1.073], [0.0, 5.922, 5.364], [0.0, 7.402, 7.509], [2.094, 8.883, 7.509], [2.094, 10.364, 5.364], [4.187, 0.0, 1.073], [4.187, 1.48, 3.218], [6.281, 2.961, 3.218], [6.281, 4.442, 1.073], [4.187, 0.0, 5.364], [4.187, 1.48, 7.509], [6.281, 2.961, 7.509], [6.281, 4.442, 5.364], [4.187, 5.922, 1.073], [4.187, 7.402, 3.218], [6.281, 8.883, 3.218], [6.281, 10.364, 1.073], [4.187, 5.922, 5.364], [4.187, 7.402, 7.509], [6.281, 8.883, 7.509], [6.281, 10.364, 5.364]]}, "structure_after_relaxing": {"cell_A": [[8.375, 0.0, 0.0], [0.0, 11.844, 0.0], [0.0, 0.0, 8.627]], "symbols": ["Cd", "Se", "Cd", "Se", "Mg", "Se", "Mg", "Se", "Cd", "Se", "Cd", "Se", "Mg", "Se", "Cd", "Se", "Cd", "Se", "Mg", "Se", "Mg", "Se", "Mg", "Se", "Mg", "Se", "Cd", "Se", "Mg", "Se", "Mg", "Se"], "positions_A": [[-0.028, 0.071, 1.062], [-0.055, 1.48, 3.292], [2.1, 3.003, 3.251], [2.156, 4.415, 1.017], [-0.012, 0.029, 5.406], [-0.003, 1.533, 7.488], [2.108, 2.965, 7.535], [2.094, 4.466, 5.458], [-0.014, 5.912, 1.057], [-0.006, 7.32, 3.288], [2.105, 8.886, 3.256], [2.089, 10.354, 1.073], [-0.011, 5.895, 5.405], [-0.061, 7.377, 7.487], [2.101, 8.878, 7.52], [2.096, 10.44, 5.389], [4.204, 0.071, 1.064], [4.248, 1.472, 3.297], [6.281, 3.007, 3.263], [6.224, 4.357, 1.082], [4.2, 0.028, 5.406], [4.202, 1.52, 7.484], [6.282, 3.003, 7.535], [6.28, 4.423, 5.398], [4.212, 5.936, 1.05], [4.187, 7.272, 3.239], [6.262, 8.901, 3.275], [6.276, 10.29, 1.035], [4.197, 5.9, 5.403], [4.242, 7.334, 7.531], [6.264, 8.884, 7.533], [6.278, 10.39, 5.46]]}}, "superlattice_before_relaxing": {"cell_A": [[8.375, 0.0, 0.0], [0.0, 11.844, 0.0], [0.0, 0.0, 33.448]], "symbols": ["In", "P", "In", "P", "In", "P", "In", "P", "In", "P", "In", "P", "In", "P", "In", "P", "In", "P", "In", "P", "Al", "P", "Al", "P", "In", "P", "In", "P", "Al", "P", "In", "P", "In", "P", "In", "P", "In", "P", "In", "P", "In", "P", "In", "P", "In", "P", "In", "P", "In", "P", "In", "P", "Al", "P", "Al", "P", "In", "P", "In", "P", "Al", "P", "In", "P", "Cd", "Se", "Cd", "Se", "Mg", "Se", "Mg", "Se", "Cd", "Se", "Cd", "Se", "Mg", "Se", "Cd", "Se", "Cd", "Se", "Mg", "Se", "Mg", "Se", "Mg", "Se", "Mg", "Se", "Cd", "Se", "Mg", "Se", "Mg", "Se", "Cd", "Se", "Cd", "Se", "Mg", "Se", "Mg", "Se", "Cd", "Se", "Cd", "Se", "Mg", "Se", "Cd", "Se", "Cd", "Se", "Mg", "Se", "Mg", "Se", "Mg", "Se", "Mg", "Se", "Cd", "Se", "Mg", "Se", "Mg", "Se"], "positions_A": [[8.357, 0.017, 0.987], [0.003, 1.522, 3.045], [2.133, 2.944, 3.076], [2.098, 4.428, 1.014], [8.359, 0.013, 5.08], [8.269, 1.615, 7.068], [2.128, 2.943, 7.047], [2.2, 4.546, 5.062], [8.352, 5.878, 0.996], [8.368, 7.416, 3.047], [2.133, 8.871, 3.076], [2.101, 10.38, 1.003], [8.357, 5.878, 5.075], [8.374, 7.441, 7.073], [2.131, 8.871, 7.048], [2.203, 10.498, 5.075], [4.204, 0.006, 0.99], [4.189, 1.405, 3.134], [6.246, 2.943, 3.072], [6.267, 4.338, 0.914], [4.207, 0.023, 5.079], [4.293, 1.498, 6.984], [6.246, 2.957, 7.048], [6.174, 4.455, 5.159], [4.204, 5.871, 0.997], [4.2, 7.299, 3.137], [6.246, 8.862, 3.075], [6.273, 10.353, 1.012], [4.203, 5.887, 5.078], [4.189, 7.324, 6.984], [6.245, 8.866, 7.046], [6.174, 10.471, 5.061], [8.357, 0.017, 9.083], [0.003, 1.522, 11.141], [2.133, 2.944, 11.172], [2.098, 4.428, 9.11], [8.359, 0.013, 13.176], [8.269, 1.615, 15.164], [2.128, 2.943, 15.143], [2.2, 4.546, 13.159], [8.352, 5.878, 9.092], [8.368, 7.416, 11.143], [2.133, 8.871, 11.173], [2.101, 10.38, 9.099], [8.357, 5.878, 13.172], [8.374, 7.441, 15.169], [2.131, 8.871, 15.145], [2.203, 10.498, 13.171], [4.204, 0.006, 9.087], [4.189, 1.405, 11.231], [6.246, 2.943, 11.168], [6.267, 4.338, 9.01], [4.207, 0.023, 13.176], [4.293, 1.498, 15.08], [6.246, 2.957, 15.144], [6.174, 4.455, 13.255], [4.204, 5.871, 9.094], [4.2, 7.299, 11.233], [6.246, 8.862, 11.172], [6.273, 10.353, 9.108], [4.203, 5.887, 13.174], [4.189, 7.324, 15.081], [6.245, 8.866, 15.143], [6.174, 10.471, 13.157], [8.347, 0.071, 17.254], [8.32, 1.48, 19.485], [2.1, 3.003, 19.444], [2.156, 4.415, 17.21], [8.363, 0.029, 21.599], [8.372, 1.533, 23.68], [2.108, 2.965, 23.727], [2.094, 4.466, 21.651], [8.361, 5.912, 17.25], [8.369, 7.32, 19.481], [2.105, 8.886, 19.449], [2.089, 10.354, 17.266], [8.364, 5.895, 21.598], [8.314, 7.377, 23.68], [2.101, 8.878, 23.712], [2.096, 10.44, 21.582], [4.204, 0.071, 17.257], [4.248, 1.472, 19.489], [6.281, 3.007, 19.456], [6.224, 4.357, 17.274], [4.2, 0.028, 21.599], [4.202, 1.52, 23.677], [6.282, 3.003, 23.728], [6.28, 4.423, 21.591], [4.212, 5.936, 17.243], [4.187, 7.272, 19.432], [6.262, 8.901, 19.468], [6.276, 10.29, 17.227], [4.197, 5.9, 21.596], [4.242, 7.334, 23.724], [6.264, 8.884, 23.726], [6.278, 10.39, 21.652], [8.347, 0.071, 25.882], [8.32, 1.48, 28.112], [2.1, 3.003, 28.071], [2.156, 4.415, 25.838], [8.363, 0.029, 30.227], [8.372, 1.533, 32.308], [2.108, 2.965, 32.355], [2.094, 4.466, 30.278], [8.361, 5.912, 25.877], [8.369, 7.32, 28.108], [2.105, 8.886, 28.076], [2.089, 10.354, 25.894], [8.364, 5.895, 30.226], [8.314, 7.377, 32.307], [2.101, 8.878, 32.34], [2.096, 10.44, 30.209], [4.204, 0.071, 25.884], [4.248, 1.472, 28.117], [6.281, 3.007, 28.083], [6.224, 4.357, 25.902], [4.2, 0.028, 30.226], [4.202, 1.52, 32.305], [6.282, 3.003, 32.355], [6.28, 4.423, 30.218], [4.212, 5.936, 25.871], [4.187, 7.272, 28.059], [6.262, 8.901, 28.096], [6.276, 10.29, 25.855], [4.197, 5.9, 30.224], [4.242, 7.334, 32.351], [6.264, 8.884, 32.353], [6.278, 10.39, 30.28]]}, "superlattice_after_relaxing": {"cell_A": [[8.375, 0.0, 0.0], [0.0, 11.844, 0.0], [0.0, 0.0, 33.448]], "symbols": ["In", "P", "In", "P", "In", "P", "In", "P", "In", "P", "In", "P", "In", "P", "In", "P", "In", "P", "In", "P", "Al", "P", "Al", "P", "In", "P", "In", "P", "Al", "P", "In", "P", "In", "P", "In", "P", "In", "P", "In", "P", "In", "P", "In", "P", "In", "P", "In", "P", "In", "P", "In", "P", "Al", "P", "Al", "P", "In", "P", "In", "P", "Al", "P", "In", "P", "Cd", "Se", "Cd", "Se", "Mg", "Se", "Mg", "Se", "Cd", "Se", "Cd", "Se", "Mg", "Se", "Cd", "Se", "Cd", "Se", "Mg", "Se", "Mg", "Se", "Mg", "Se", "Mg", "Se", "Cd", "Se", "Mg", "Se", "Mg", "Se", "Cd", "Se", "Cd", "Se", "Mg", "Se", "Mg", "Se", "Cd", "Se", "Cd", "Se", "Mg", "Se", "Cd", "Se", "Cd", "Se", "Mg", "Se", "Mg", "Se", "Mg", "Se", "Mg", "Se", "Cd", "Se", "Mg", "Se", "Mg", "Se"], "positions_A": [[8.358, -0.048, 1.098], [0.002, 1.599, 3.032], [2.136, 3.027, 3.024], [2.1, 4.444, 0.917], [8.358, 0.087, 5.078], [8.269, 1.684, 7.07], [2.127, 3.013, 7.042], [2.201, 4.604, 5.045], [8.376, 5.863, 1.098], [8.375, 7.499, 3.052], [2.138, 8.934, 3.102], [2.101, 10.391, 1.013], [8.359, 5.943, 5.076], [8.375, 7.508, 7.074], [2.13, 8.939, 7.061], [2.204, 10.573, 5.092], [4.211, -0.055, 1.121], [4.192, 1.481, 3.149], [6.247, 3.026, 3.085], [6.281, 4.429, 0.964], [4.21, 0.096, 5.092], [4.296, 1.571, 6.991], [6.248, 3.028, 7.066], [6.175, 4.522, 5.184], [4.193, 5.856, 1.112], [4.201, 7.378, 3.166], [6.248, 8.941, 3.039], [6.28, 10.349, 0.922], [4.203, 5.951, 5.095], [4.187, 7.392, 6.997], [6.246, 8.934, 7.041], [6.175, 10.537, 5.049], [8.355, 0.086, 9.088], [0.003, 1.581, 11.154], [2.128, 3.013, 11.177], [2.098, 4.496, 9.112], [8.358, 0.079, 13.204], [8.264, 1.702, 15.166], [2.132, 2.951, 15.07], [2.197, 4.632, 13.164], [8.353, 5.949, 9.099], [8.368, 7.487, 11.15], [2.13, 8.944, 11.182], [2.1, 10.451, 9.11], [8.354, 5.96, 13.192], [8.371, 7.509, 15.194], [2.151, 8.854, 15.087], [2.204, 10.566, 13.196], [4.204, 0.075, 9.087], [4.187, 1.472, 11.227], [6.249, 3.008, 11.181], [6.269, 4.407, 9.028], [4.206, 0.091, 13.17], [4.301, 1.566, 15.043], [6.241, 2.985, 15.077], [6.173, 4.541, 13.257], [4.204, 5.94, 9.108], [4.199, 7.374, 11.242], [6.248, 8.935, 11.178], [6.273, 10.421, 9.109], [4.202, 5.973, 13.192], [4.185, 7.321, 15.144], [6.218, 8.847, 15.087], [6.171, 10.539, 13.182], [8.338, 0.145, 17.156], [8.312, 1.399, 19.506], [2.093, 2.905, 19.511], [2.13, 4.387, 17.307], [8.359, -0.047, 21.607], [8.369, 1.47, 23.674], [2.098, 2.905, 23.731], [2.099, 4.42, 21.678], [8.341, 5.951, 17.167], [8.37, 7.231, 19.495], [2.098, 8.819, 19.425], [2.096, 10.364, 17.271], [8.356, 5.822, 21.611], [8.313, 7.311, 23.681], [2.109, 8.808, 23.698], [2.098, 10.372, 21.566], [4.217, 0.141, 17.129], [4.249, 1.395, 19.477], [6.279, 2.918, 19.419], [6.224, 4.26, 17.181], [4.202, -0.039, 21.586], [4.19, 1.454, 23.665], [6.272, 2.926, 23.691], [6.274, 4.351, 21.55], [4.205, 5.891, 17.217], [4.191, 7.201, 19.423], [6.274, 8.822, 19.498], [6.273, 10.298, 17.307], [4.205, 5.847, 21.595], [4.251, 7.26, 23.73], [6.266, 8.815, 23.726], [6.274, 10.326, 21.67], [8.354, 0.006, 25.875], [8.316, 1.425, 28.103], [2.106, 2.934, 28.064], [2.149, 4.346, 25.835], [8.364, -0.044, 30.192], [8.374, 1.437, 32.306], [2.092, 2.938, 32.361], [2.1, 4.4, 30.265], [8.352, 5.842, 25.877], [8.372, 7.246, 28.113], [2.112, 8.814, 28.067], [2.095, 10.285, 25.883], [8.362, 5.817, 30.222], [8.333, 7.323, 32.299], [2.09, 8.925, 32.418], [2.099, 10.378, 30.188], [4.207, 0.009, 25.879], [4.254, 1.404, 28.122], [6.276, 2.945, 28.052], [6.217, 4.28, 25.87], [4.202, -0.038, 30.229], [4.193, 1.45, 32.344], [6.288, 2.956, 32.365], [6.278, 4.343, 30.201], [4.204, 5.851, 25.873], [4.191, 7.193, 28.054], [6.264, 8.827, 28.074], [6.279, 10.228, 25.843], [4.203, 5.835, 30.221], [4.232, 7.333, 32.317], [6.286, 8.868, 32.346], [6.28, 10.33, 30.246]]}, "run_times": ["r²SCAN+rVV10 relaxation of a strained layer in VASP, 2 runs (32 atoms): 1,795 to 4,970 s each on 16 vCPUs (AMD EPYC).", "r²SCAN and HSE06 levels of a strained layer in VASP, 2 runs (32 atoms): 1,222 to 2,114 s each on 16 vCPUs (AMD EPYC).", "r²SCAN levels of a strained layer, without and with spin–orbit coupling, in VASP, 2 runs (32 atoms): 693 to 924 s each on 16 vCPUs (AMD EPYC).", "r²SCAN relaxation of the superlattice in VASP (128 atoms): 2,886 s on 60 vCPUs (AMD EPYC)."]}